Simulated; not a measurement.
{"material": "I4/mmm In(101) on P6/mmm LaCu₂(10-11)", "family": "joints between two conductors", "design": {"substrate": "LaCu2", "film": "In", "fit": 1}, "method": "One abrupt interface between two stoichiometric slabs in vacuum, at 0 K, with the film strained to the substrate. Each crystal was relaxed beforehand in r²SCAN+rVV10 in VASP. The learned potential PET-MAD ranked its faces and endings, and with D3 chose the arrangement, and but for a ferromagnet set the film's thinning and inner displacements and each slab's far face, which DFT holds as they are. r²SCAN+rVV10 in our DFT code (PAW, 480 eV, dipole correction) relaxed up to 6 Å on each side of the interface, and the same atoms of each slab alone, for up to three pairs of endings. The values are those of the pair with the highest work of separation less what its two cuts cost in the potential.", "check_against_measurements": {"summary": "The works were compared with published values for 30 pairs. The 6 pairs of solid elements, whose values rest on estimated surface energies, were 0.27 J/m² off (root mean square), but the 24 of a metal on a carbide, nitride or boride, mostly measured as liquid drops and then raised by 28% (the median by which the solid metals' calculated surface energies exceed their liquids' measured surface tensions), were 1.3 J/m² too high on average, and their differences hardly beat predicting none (1.15 against 1.26 J/m²). The work functions of 41 faces, nearly all of elements, were 0.31 eV off, and 0.11 eV too low on average. Works between other compounds, and the distance, are unchecked. About a fifth of the library was added after this comparison: most of its magnets, ordered alloys and semimetals, every crystal of over 24 atoms, and those with Pr, Nd or a noble gas.", "properties": {"work of separation": {"bar": "missed, with an error in a change of 1.18 J/m², against a bar of 0.45 and 1.44 for predicting no change", "least_change_taken_as_resolved": "1.45 J/m²"}, "contact potential": {"bar": "missed, with an error in a change of 0.41 eV, against a bar of 0.30 and 0.82 for predicting no change", "least_change_taken_as_resolved": "0.45 eV"}}}, "warnings": ["Nothing tests whether the two crystals would react, or whether this interface could be grown. Other faces, endings or oxygen contents can give very different values."], "caution": "Some of these results are doubtful; see the notes after them.", "substrate": {"formula": "LaCu2", "space_group": "P6/mmm", "face": "(10-11)", "cells_in_the_ending": 1, "outer_planes_before_relaxing": "Cu, La at 0.4 Å, Cu at 0.9 Å, Cu at 2.7 Å", "bare_work_function_eV": 3.17}, "film": {"formula": "In", "space_group": "I4/mmm", "face": "(101)", "cells_in_the_ending": 1, "outer_planes_before_relaxing": "In, In at 2.7 Å", "bare_work_function_eV": 4.04}, "fit": "5 cells of In(101) on 2 of LaCu₂(10-11), with [10-1] along [11-2-3], in 45.8 Å² and 55 atoms; the film is strained by +0.7% and −4.6% in the plane and +3.4% along its normal", "values": {"work_of_separation_J_per_m2": 1.96, "shortest_distance_across_A": 2.63, "contact_potential_eV": 0.87}, "standard_errors": {}, "definitions": {"work_of_separation_J_per_m2": "The energy to part the interface into two relaxed slabs, with the film still strained.", "shortest_distance_across_A": "The shortest distance between an atom of the substrate and one of the film.", "contact_potential_eV": "The film's work function less the substrate's, on the bare faces that join."}, "search": ["the learned potential PET-MAD, with D3's dispersion, relaxed 32 placings, and has a work of separation of 1.98 J/m² for this one", "LaCu₂ ends, before relaxing and in one cell of its face, in Cu, La at 0.4 Å, Cu at 0.9 Å, Cu at 2.7 Å"], "other_endings": [], "bonding": "shortest distance across 2.63 Å (In–Cu, the film's atom first); contacts within 1.17 times their covalent radii and 0.7 Å of both atoms' shortest: In–Cu 17.5 per nm² at 2.63–2.81 Å, In–La 4.4 per nm² at 3.81–4.05 Å", "structure": {"cell_A": [[-2.142, 5.345, 0.0], [-6.425, -5.345, 0.0], [0.0, 0.0, 38.4]], "symbols": "Cu La Cu Cu La Cu Cu La Cu Cu La Cu Cu La Cu Cu La Cu Cu La Cu Cu La Cu Cu La Cu Cu La Cu In In In In In In In In In In In In In In In In In In In In In In In In In", "substrate_atoms": 30, "positions_from_the_learned_potential_A": [[-2.15, 2.3, 6.99], [-6.43, -5.21, 7.11], [-6.43, -2.09, 7.61], [-6.42, -0.14, 9.19], [-2.14, 2.94, 9.83], [-6.42, -4.62, 10.13], [-6.42, -2.91, 11.95], [-2.14, 0.2, 12.39], [-2.14, 3.3, 12.84], [-2.15, 4.99, 14.68], [-6.43, -2.56, 14.97], [-2.15, 0.54, 15.55], [-2.15, 2.5, 17.05], [-4.28, 0.17, 17.84], [-6.43, -2.03, 18.06], [-4.29, -3.04, 6.99], [-4.29, 0.13, 7.11], [-4.29, 3.25, 7.61], [-2.14, -0.14, 9.19], [-4.28, -2.41, 9.83], [-4.28, 0.73, 10.13], [-4.28, 2.44, 11.95], [-6.42, 0.2, 12.39], [-4.28, -2.05, 12.84], [-4.29, -0.36, 14.68], [-4.29, 2.78, 14.98], [-6.43, 0.54, 15.56], [-4.28, -2.86, 17.06], [-6.44, -5.16, 17.81], [-4.28, 3.3, 18.08], [-5.17, 2.36, 31.41], [-4.89, -2.6, 28.65], [-6.33, 0.98, 25.9], [-4.09, -2.74, 23.09], [-2.09, -0.75, 20.39], [-5.6, -0.85, 31.41], [-7.46, -0.46, 28.65], [-6.76, -2.23, 25.9], [-6.21, -0.59, 23.28], [-4.27, 1.17, 21.36], [-6.03, -4.06, 31.41], [-1.46, 1.68, 28.65], [-0.76, -0.09, 25.9], [-6.43, -4.06, 21.6], [-4.32, -2.86, 19.67], [-2.17, 3.43, 31.41], [-1.89, -1.53, 28.65], [-3.33, 2.05, 25.9], [-2.3, 3.06, 22.96], [-6.49, -0.67, 20.33], [-2.6, 0.22, 31.41], [-4.46, 0.61, 28.65], [-3.76, -1.16, 25.9], [-2.31, -0.09, 23.33], [-2.11, 2.44, 19.65]], "relaxed_positions_A": [[-2.15, 2.3, 6.99], [-6.43, -5.21, 7.11], [-6.43, -2.09, 7.61], [-6.42, -0.14, 9.19], [-2.14, 2.94, 9.83], [-6.42, -4.62, 10.13], [-6.42, -2.91, 11.95], [-2.14, 0.2, 12.39], [-2.14, 3.3, 12.84], [-2.12, 5.0, 14.66], [-6.41, -2.57, 15.02], [-2.13, 0.54, 15.53], [-2.12, 2.42, 17.15], [-4.23, 0.15, 17.81], [-6.4, -2.07, 18.14], [-4.29, -3.04, 6.99], [-4.29, 0.13, 7.11], [-4.29, 3.25, 7.61], [-2.14, -0.14, 9.19], [-4.28, -2.41, 9.83], [-4.28, 0.73, 10.13], [-4.28, 2.44, 11.95], [-6.42, 0.2, 12.39], [-4.28, -2.05, 12.84], [-4.27, -0.34, 14.66], [-4.28, 2.77, 15.02], [-6.41, 0.52, 15.55], [-4.25, -2.95, 17.16], [-6.41, -5.17, 17.77], [-4.25, 3.25, 18.16], [-5.14, 2.35, 31.54], [-4.86, -2.6, 28.77], [-6.3, 0.98, 26.03], [-4.13, -2.65, 23.21], [-2.03, -0.71, 20.45], [-5.56, -0.85, 31.54], [-7.43, -0.46, 28.77], [-6.72, -2.23, 26.03], [-6.36, -0.53, 23.34], [-4.28, 1.16, 21.48], [-5.99, -4.06, 31.54], [-1.43, 1.67, 28.77], [-0.73, -0.09, 26.03], [-6.4, -4.03, 21.66], [-4.29, -2.79, 19.79], [-2.14, 3.42, 31.54], [-1.86, -1.53, 28.77], [-3.3, 2.04, 26.03], [-2.29, 2.93, 23.09], [-6.46, -0.62, 20.37], [-2.57, 0.21, 31.54], [-4.43, 0.6, 28.77], [-3.73, -1.16, 26.03], [-2.24, -0.18, 23.41], [-2.1, 2.47, 19.78]], "largest_force_eV_per_A": 0.023}, "notes_on_the_results": {"warnings": ["The interface has rearranged, moving an atom of In in In by 1.6 Å. The work includes that, and another search could end elsewhere."]}, "run_times": ["structure search with the learned potential PET-MAD and D3 (55 atoms): 77 s on 16 vCPUs (AMD EPYC).", "r²SCAN+rVV10 relaxation of a slab in our DFT code, 3 runs (25 to 55 atoms): 42 to 98 s each on 16 vCPUs (AMD EPYC).", "r²SCAN+rVV10 single point of a slab in our DFT code, 3 runs (25 to 55 atoms): 20 to 81 s each on 16 vCPUs (AMD EPYC)."]}